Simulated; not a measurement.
{"fragment": "CH3NCH", "formula": "C2H4N", "face": "CoSi₂(110)", "about": "Part of a network of reactions for the thermal atomic layer deposition of CoSi2 on itself. The slab was cut from the crystal at rev-vdW-DF2's lattice (a = 5.349 Å), and is 7.6 Å thick, with its lowest 60% of atoms held and Co and Si outermost. In rev-vdW-DF2 its surface energy is 16% above that of the lowest face that was tried, (111), at chemical potentials midway between those of the film's equilibria with its two neighbouring solids. In rev-vdW-DF2's tests of this slab with Cl, CO and an adatom, a finer k-mesh than the energies' moved an energy of adsorption by up to 0.03 eV (1.8%), a wider cell (where the site was the same) by 0.02 eV (1.3%), and more held layers by 0.03 eV (1.8%), where the percentages are of those energies' mean size.", "method": "Plane-wave PAW DFT. rev-vdW-DF2 made the structures and vibrations, from starts that learned potentials proposed, and r²SCAN+rVV10, optB88-vdW and RPBE are single points on those structures. optB88-vdW is close kin to rev-vdW-DF2, so their agreement shows little, and RPBE has no dispersion, so it binds large fragments too weakly. A star marks what is adsorbed. Each fragment is alone in its cell on a clean face, where a film that grows is crowded and rough. Energies are electronic, with no zero-point energy unless they say so. The slab is Co30Si60, with its lowest 54 atoms held, in a cell of 1.21 nm² by 25 Å, with a dipole correction. Its k-mesh is 2×2 shifted for structures and 3×3 shifted for energies, which are extrapolated from a Gaussian smearing of 0.2 eV. Each energy had a search for lower electronic states. rev-vdW-DF2's also tested for a magnet, and the other methods have spin only where it found one. Free molecules and solids were relaxed in rev-vdW-DF2 too, in cells and meshes of their own, and each method has one cutoff for them and the slab. Atoms count as bonded within 1.22 times the sum of their covalent radii plus 0.1 Å, and hollows of different stacking aren't told apart. Wavenumbers are with the slab held still, so by the reduced mass the stretch of a bond to one of its atoms is too low, by up to about half where that atom is much the lighter.", "search": "The learned potential PET-MAD relaxed 112 starts, which were made by docking it at random sites. It then tried 64 changes to the lowest. Another learned potential relaxed 144 more starts. DFT relaxed 5 of the proposed structures.", "known_errors": ["Against 9 binding energies of H, O and small molecules on Ru, Rh and Ir, derived from measurements, the mean absolute error was 0.33 eV (29% of the mean size) in rev-vdW-DF2, 0.49 (43%) in r²SCAN+rVV10, 0.33 (29%) in optB88-vdW and 0.29 (25%) in RPBE. In rev-vdW-DF2, all of them were too strong. RPBE's error is mostly that of NH₃ and two alkanes, which it binds too weakly or not at all. In rev-vdW-DF2, 7 differences between them of over 0.2 eV (0.61 on average) were 25% off, and 100% had the right sign. So rev-vdW-DF2 missed our pass mark (0.2 eV and 25%, with differences under 50% off and 85% right in sign). Trends between faces are barely tested. No measured case had a halogen, a precursor or a large ligand, or was on Mo or a compound.", "A random 75 early fragments were searched again, about three times as hard and from another seed. In rev-vdW-DF2 that found a state over 0.1 eV lower (3% of a mean formation energy) in 6 of them, by at most 0.8 eV. The larger ones among them had had about 50 to 65 starts on PET-MAD, where later ones have 112."], "first_starts_that_became_something_else_on_PET-MAD": {"CH3NC* + H*": 1}, "formation_energy_eV": {"reaction": "2 CH4(g) + NH3(g) → CH3NCH* + 3.5 H2(g)", "rev-vdW-DF2": 1.62, "r²SCAN+rVV10": 1.84, "optB88-vdW": 1.5, "RPBE": 2.59, "range": "1.09 eV, 58% of their mean size (0.34 eV without RPBE)", "signs": "agree"}, "in_rev-vdW-DF2": {"bonded": "C to 1 Si; N to 1 Si", "bonds_to_the_slab_Å": {"C1–Si(s)": [1.86], "N3–Si(s)": [1.86]}, "own_bonds_Å": {"C1–H2": 1.1, "C1–N3": 1.31, "N3–C4": 1.47, "C4–H5": 1.1, "C4–H6": 1.1, "C4–H7": 1.1}, "bader_charge_e": -1.0, "bader_charges_e": {"C1": -0.08, "H2": 0.06, "N3": -1.4, "C4": 0.31, "H5": 0.04, "H6": 0.04, "H7": 0.03}, "work_function_eV": {"clean": 5.09, "with_it": 4.39}, "largest_move_of_a_slab_atom_Å": 0.27, "poses_and_their_eV_above_it_on_the_structures_mesh": [["C to 1 Si; N to 1 Si", 0.0], ["C to 1 Co and 1 Si; N to 1 Co and 1 Si", 0.1], ["C to 1 Co and 1 Si; N to 1 Co and 1 Si", 0.12], ["C to 1 Co and 1 Si; N to 1 Si", 0.25]], "structure_Å": "C1 0.00 0.00 1.58; H2 -0.53 -0.13 2.54; N3 1.25 0.41 1.61; C4 1.94 0.72 2.86; H5 2.95 0.27 2.84; H6 2.06 1.81 2.96; H7 1.37 0.33 3.71; Si(s) -0.77 -0.33 -0.08; Si(s) 2.07 0.62 -0.05"}, "run_times": ["a search for a fragment's poses with the learned potential PET-MAD (97 atoms): 592 s on 16 vCPUs (AMD EPYC).", "relaxations with a learned potential, and not DFT (97 atoms): 23 s on one shared H100.", "rev-vdW-DF2 relaxation of a slab, 6 runs (90 to 97 atoms): 25 to 398 s each on 16 vCPUs (AMD EPYC, Intel Xeon).", "rev-vdW-DF2 single point on a slab, with a search for lower electronic states, 3 runs (90 to 97 atoms): 59 to 470 s each on 16 vCPUs (AMD EPYC, Intel Xeon).", "r²SCAN+rVV10 single point on a slab, with a search for lower electronic states, 2 runs (90 to 97 atoms): 132 to 134 s each on 16 vCPUs (AMD EPYC).", "optB88-vdW single point on a slab, with a search for lower electronic states, 2 runs (90 to 97 atoms): 71 to 154 s each on 16 vCPUs (Intel Xeon).", "RPBE single point on a slab, with a search for lower electronic states, 2 runs (90 to 97 atoms): 38 to 41 s each on 16 vCPUs (AMD EPYC).", "rev-vdW-DF2 force constants of an adsorbate by finite differences in the DFT code, 2 runs (97 atoms): 451 to 1,148 s each on 16 vCPUs (AMD EPYC, Intel Xeon)."]}